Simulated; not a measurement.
{"formula": "Y2Ge2O7", "space_group": "Fd-3m", "property": "dielectric response", "method": {"name": "r²SCAN perturbation theory, at 0 K", "program": "dft", "known_error": "In our tests against measurements, in r²SCAN, electronic permittivities of main-group and closed-shell compounds were typically 4% too high (65 crystals), and static ones under 20 were 4% off (85, mostly measured at room temperature)."}, "notes": ["The indices and the reflectance, at normal incidence, hold well below the gap and above the vibrations, and the polarisability is by Clausius and Mossotti's relation.", "Tensors have x along a and y in the plane of a and b, and a Born tensor is that of the atom at its site's listed position, with a row for each direction of the field. An element's sites are numbered in the structure's order.", "The listed frequencies are harmonic, at Γ and transverse, with each degenerate set given once. Stability away from Γ wasn't calculated.", "The remaining notes are on the crystal's structure and ground state.", "The gap in r²SCAN is typically 20 to 30% too narrow, by our tests."], "values": {"static_permittivity": 16.7, "electronic_permittivity": 4.08, "ionic_permittivity": 12.6, "refractive_index": 2.02, "principal_refractive_indices": [2.02, 2.02, 2.02], "birefringence": 0.0, "reflectance_below_the_gap": 0.114, "electronic_polarisability_Å3_per_formula_unit": 14.7, "static_permittivity_tensor": [[16.7, 0, 0], [0, 16.7, 0], [0, 0, 16.7]], "electronic_permittivity_tensor": [[4.08, 0, 0], [0, 4.08, 0], [0, 0, 4.08]], "born_charges_e": [{"site": "Y", "mean": 3.86, "tensor": [[3.86, 0.12, 0.12], [0.12, 3.86, 0.12], [0.12, 0.12, 3.86]]}, {"site": "Ge", "mean": 4.22, "tensor": [[4.22, -0.17, -0.17], [-0.17, 4.22, -0.17], [-0.17, -0.17, 4.22]]}, {"site": "O1", "mean": -2.63}, {"site": "O2", "mean": -2.25, "tensor": [[-2.13, 0, 0], [0, -2.32, -0.39], [0, -0.39, -2.32]]}], "infrared_active_frequencies_cm-1": [146, 193, 271, 402, 419, 496, 611], "permittivity_that_each_adds": [2.45, 1.19, 3.77, 4.55, 0.19, 0.17, 0.3], "other_optical_frequencies_cm-1": [84, 134, 208, 276, 285, 314, 331, 350, 391, 392, 462, 487, 504, 563, 565, 608, 697, 753], "highest_polar_longitudinal_frequency_cm-1": 711}, "measured": ["Measured on Y2Ge2O7 (P41212): refractive index 1.84."], "structure": {"origin_choice": 2, "cell": {"a": 9.915}, "sites": [["Y", "16c", 0, 0, 0], ["Ge", "16d", 0.5, 0.5, 0.5], ["O", "8a", 0.125, 0.125, 0.125], ["O", "48f", 0.4236, 0.125, 0.125]], "relaxed_in": "r²SCAN", "starting_structure": "a calculated one from the Materials Project"}, "ground_state": {"method": "r²SCAN", "program": "dft", "energy_above_hull_meV_per_atom": 0, "magnetic_order": "none"}, "notes_on_the_results": {"notes": ["Of the 12.6 that the ions add to the mean permittivity, 4.55 comes from the vibration at 402 cm⁻¹ (kinetic energy 50% Ge and 41% O), 3.77 from that at 271 cm⁻¹ (51% Ge and 42% O) and 2.45 from that at 146 cm⁻¹ (47% Y, 43% Ge and 11% O). The polar vibrations' mean frequency, weighted by what each adds and taken over inverse squares, is 235 cm⁻¹.", "The lowest optical vibration's kinetic energy is 99% Y, and the highest one's 100% O.", "The structure's symmetry forbids piezoelectricity."]}, "run_times": {"this_property": ["r²SCAN DFPT Γ-point phonons, permittivity and Born charges with their ground state (22 atoms, 4×4×4 k-mesh, further k-points of its own for the field's response): 7.3 min on 4 vCPUs (AMD EPYC 7R43)."]}}